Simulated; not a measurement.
{"material": "amorphous Al₄₀Si₃₀Y₃₀ oxide", "nominal_atomic_percent": {"Al": 15.09, "O": 62.26, "Si": 11.32, "Y": 11.32}, "how_its_cells_were_made": "The learned potential PET-MAD-S 1.6 cooled 6 melts of about 98 atoms (starting temperature 3700 to 4100 K) at 82 to 91 K/ps, with its pressure corrected to DFT's, to 45% of their starting temperature, and then to 300 K in a few ps. VASP, in r²SCAN+rVV10 without spin, then relaxed each glass's atoms and volume at 0 K. Springs kept the hot anions from pairing. So fast a quench leaves more disorder than a real glass has, and the composition may really crystallise or unmix.", "cell": "Number 2 of 6. One cell's values scatter about the glass's.", "atoms_in_the_cell": {"Al": 15, "O": 61, "Si": 11, "Y": 11}, "structure": {"method": "A learned potential's quench, last relaxed in r²SCAN+rVV10 by our DFT code.", "cubic_cell_side_angstrom": 10.797, "positions_angstrom": {"Al": [[7.46, 1.97, 2.18], [3.46, 5.19, 3.42], [0.68, 6.51, 3.11], [0.51, 4.5, 0.51], [1.4, 3.34, 2.78], [2.78, 8.22, 4.09], [6.17, 10.15, 7.99], [10.08, 9.26, 1.71], [9.37, 6.19, 5.37], [0.36, 1.78, 5.29], [5.9, 4.92, 1.42], [2.79, 3.92, 5.97], [1.08, 3.43, 7.92], [8.44, 4.73, 0.76], [9.29, 5.35, 8.67]], "O": [[10.31, 8.85, 8.09], [1.44, 9.94, 9.89], [2.49, 6.7, 3.25], [6.41, 0.54, 2.6], [0.52, 7.36, 9.93], [4.21, 5.23, 5.31], [1.49, 2.01, 8.97], [8.08, 2.31, 3.85], [2.35, 4.04, 4.24], [3.0, 7.87, 10.77], [6.72, 9.27, 4.28], [9.8, 4.92, 10.51], [7.04, 10.44, 9.51], [7.98, 1.4, 0.61], [4.53, 7.05, 7.23], [2.37, 0.11, 7.27], [0.75, 0.26, 4.59], [5.02, 2.22, 4.47], [2.39, 7.94, 8.32], [1.9, 8.32, 5.61], [6.85, 2.21, 9.08], [2.07, 4.88, 7.36], [6.14, 3.21, 2.16], [9.51, 9.05, 10.77], [3.61, 2.57, 10.68], [4.56, 10.03, 8.73], [9.96, 1.33, 6.43], [6.46, 6.69, 5.4], [9.72, 6.07, 7.09], [10.74, 7.81, 2.31], [6.03, 8.93, 1.71], [6.95, 4.18, 10.76], [8.77, 6.99, 9.42], [0.59, 5.01, 2.22], [10.71, 2.9, 3.91], [4.33, 7.98, 4.87], [0.49, 10.56, 1.93], [6.73, 8.97, 6.85], [0.2, 6.24, 4.78], [7.75, 4.53, 8.36], [5.74, 7.58, 10.04], [2.04, 4.8, 10.43], [10.23, 3.84, 8.19], [7.43, 5.97, 1.51], [5.15, 5.4, 2.97], [8.69, 4.71, 4.54], [8.69, 7.78, 5.2], [1.4, 2.74, 6.3], [3.98, 2.75, 6.74], [0.75, 2.86, 1.09], [2.69, 9.76, 3.29], [2.16, 1.54, 2.81], [3.65, 0.27, 0.86], [5.52, 0.69, 6.88], [5.1, 4.33, 8.76], [9.18, 1.1, 9.0], [3.09, 3.9, 2.02], [4.5, 5.14, 0.37], [8.44, 9.56, 2.27], [6.63, 3.03, 6.27], [8.91, 3.63, 2.02]], "Si": [[1.82, 8.36, 9.8], [7.2, 8.24, 5.46], [1.51, 0.05, 3.21], [7.83, 1.04, 9.87], [4.85, 6.69, 5.72], [3.29, 4.07, 0.38], [6.92, 9.79, 2.77], [5.32, 2.09, 6.06], [9.21, 3.45, 3.6], [9.94, 8.13, 9.48], [6.54, 3.87, 9.21]], "Y": [[8.57, 2.59, 7.39], [7.49, 7.86, 0.38], [6.38, 4.16, 4.34], [4.59, 9.33, 0.1], [4.38, 1.69, 2.33], [3.62, 1.38, 8.48], [0.97, 6.88, 6.88], [3.51, 9.17, 6.85], [4.16, 6.33, 9.24], [1.66, 1.06, 0.34], [0.3, 0.11, 7.97]]}}, "density": {"method": "The volume that VASP's r²SCAN+rVV10 gave after the learned potential's quench.", "known_error": "It was 4% from the measured density (root mean square) in 45 oxide glasses and dense films.", "g_per_cm3": 3.52}, "thermal_conductivity": {"method": "Calculated by the harmonic theory of Allen and Feldman, in r²SCAN+rVV10 without spin, by our plane-wave PAW DFT code. That relaxed the cell's atoms again at its volume, to 0.003 eV/Å, and found its force constants by perturbation theory, at 500 eV and Γ. They were interpolated to 4×4×4 wavevectors, with the long-ranged forces of the Born charges. A mode's diffusivity sums its couplings to the others by the heat flux, and we gave that sum's delta function a Gaussian's standard deviation of 1.4 meV, which is four spacings of the lower half of the modes. The modes have Bose–Einstein statistics, and the structure is frozen at every temperature. Anharmonicity, the long free paths of sound waves, any electrons' heat and a film's interfaces are left out.", "known_error": "It usually reads low, and it failed its check on films. For about 55 bulk oxide glasses at room temperature, it gave a median 0.8 of the measured value, and 0.65 to 1.1 for eight in ten. About a quarter of those were measured as diffusivities, which we multiplied by our own heat capacities. For 19 oxide and nitride films the median was 0.8 too, but that range was 0.5 to 1.6, and it predicted the changes between one laboratory's films no better than assuming none. In–Zn and In–Ga–Zn oxides read 0.45 to 0.75, and no oxide of Hf or Zr could be checked. Other temperatures are nearly unchecked, and the cold values can be much lower still, as Si₃N₄'s was at 100 K.", "at_300_k_w_per_m_k": 0.863, "along_x_y_and_z_at_300_k_w_per_m_k": [0.89, 0.846, 0.854], "by_temperature_w_per_m_k": {"100 K": 0.408, "150 K": 0.581, "200 K": 0.706, "250 K": 0.797, "300 K": 0.863, "400 K": 0.95, "500 K": 1.0, "600 K": 1.03}}, "dielectric_response": {"method": "Perturbation theory in r²SCAN+rVV10 by our DFT code, on a shifted 2×2×2 mesh, with the ions' part from the harmonic modes at Γ. One soft mode can dominate that part in a cell.", "known_error": "These weren't themselves checked against measurements. In 356 oxide cells both constants were a median 2% above those of a method in VASP, whose static constant erred by about 25% against measured oxides. That one was 1.6 to 1.8 times too high for five of nine films with much La or Zr, and only 0.4 to 0.6 of the four highest measured constants, those of Nb₂O₅, SrTa₂O₆, LaLuO₃ and a bismuth borate.", "electronic_dielectric_constant": 2.9, "static_dielectric_constant": 8.53, "mean_born_charges_e": {"Al": 2.76, "O": -1.89, "Si": 3.13, "Y": 3.56}}, "run_times": ["r²SCAN+rVV10 relaxation, perturbation theory with a field and Allen–Feldman sums in our DFT code (98 atoms): 394 s on 16 vCPUs (AMD EPYC)."]}